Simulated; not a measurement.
{"formula": "Rb2ScSi4O10F", "space_group": "I4/m", "property": "infrared spectrum", "method": {"name": "r²SCAN, from the harmonic vibrations at Γ and the Born charges", "program": "dft", "known_error": "In our tests of r²SCAN on 200 measured infrared and Raman lines of 41 crystals, half of the frequencies were within 1.6% and nine in ten within 7%, soft ones worst, but no intensity was compared with a measurement."}, "notes": ["By symmetry, the optical modes are 14Ag + 13Bg + 12Eg, seen in Raman spectra alone; 13Au + 15Eu, seen in infrared spectra alone; and 11Bu, seen in neither.", "Only a few kinds of bond are examined in naming a mode's motion, so it may also stretch others.", "The lines are at their harmonic, transverse frequencies. Stability away from Γ wasn't calculated. Intensities are areas, averaged over directions and for a mole of the formula as it's written. A relative one has the largest as 100, and is null where symmetry forbids the line. Brackets give the direction of the field that is absorbed. Only the main shares of the kinetic energy are given.", "The remaining notes are on the crystal's structure and ground state.", "The gap in r²SCAN is typically 20 to 30% too narrow, by our tests."], "values": {"infrared_active_lines": 28, "strongest_line_cm-1": 1034, "its_intensity_km_per_mol": 5388, "total_intensity_km_per_mol": 13709, "highest_polar_longitudinal_frequency_cm-1": 1181, "lines": [{"frequency_cm-1": 71, "symmetry": "Ag", "relative_intensity": null, "raman_active": true, "kinetic_energy": "Rb 49%, O 37%"}, {"frequency_cm-1": 74, "symmetry": "Eu (⊥ c)", "relative_intensity": 0, "raman_active": false, "kinetic_energy": "O 48%, Rb 29%, F 19%"}, {"frequency_cm-1": 76, "symmetry": "Bg", "relative_intensity": null, "raman_active": true, "kinetic_energy": "Rb 84%"}, {"frequency_cm-1": 83, "symmetry": "Ag", "relative_intensity": null, "raman_active": true, "kinetic_energy": "Rb 78%, O 18%"}, {"frequency_cm-1": 88, "symmetry": "Eg", "relative_intensity": null, "raman_active": true, "kinetic_energy": "Rb 86%"}, {"frequency_cm-1": 89, "symmetry": "Bg", "relative_intensity": null, "raman_active": true, "kinetic_energy": "Rb 80%, O 17%"}, {"frequency_cm-1": 89, "symmetry": "Bu", "relative_intensity": null, "raman_active": false, "kinetic_energy": "Rb 99%"}, {"frequency_cm-1": 92, "symmetry": "Au (∥ c)", "relative_intensity": 0, "raman_active": false, "kinetic_energy": "O 74%, Rb 19%"}, {"frequency_cm-1": 95, "symmetry": "Eu (⊥ c)", "relative_intensity": 0, "raman_active": false, "kinetic_energy": "Rb 76%"}, {"frequency_cm-1": 101, "symmetry": "Ag", "relative_intensity": null, "raman_active": true, "kinetic_energy": "Rb 50%, O 35%"}, {"frequency_cm-1": 108, "symmetry": "Eu (⊥ c)", "relative_intensity": 1, "raman_active": false, "kinetic_energy": "Rb 58%, O 16%"}, {"frequency_cm-1": 110, "symmetry": "Bg", "relative_intensity": null, "raman_active": true, "kinetic_energy": "O 71%, Rb 22%"}, {"frequency_cm-1": 121, "symmetry": "Au (∥ c)", "relative_intensity": 0, "raman_active": false, "kinetic_energy": "Rb 47%, O 38%"}, {"frequency_cm-1": 123, "symmetry": "Ag", "relative_intensity": null, "raman_active": true, "kinetic_energy": "O 72%, Rb 21%"}, {"frequency_cm-1": 123, "symmetry": "Bg", "relative_intensity": null, "raman_active": true, "kinetic_energy": "O 77%"}, {"frequency_cm-1": 126, "symmetry": "Eg", "relative_intensity": null, "raman_active": true, "kinetic_energy": "O 57%, Si 24%"}, {"frequency_cm-1": 154, "symmetry": "Au (∥ c)", "relative_intensity": 0, "raman_active": false, "kinetic_energy": "Sc 64%"}, {"frequency_cm-1": 165, "symmetry": "Eu (⊥ c)", "relative_intensity": 0, "raman_active": false, "kinetic_energy": "F 59%, O 35%"}, {"frequency_cm-1": 183, "symmetry": "Bu", "relative_intensity": null, "raman_active": false, "kinetic_energy": "O 76%, Si 23%"}, {"frequency_cm-1": 183, "symmetry": "Eg", "relative_intensity": null, "raman_active": true, "kinetic_energy": "O 57%, Si 39%"}, {"frequency_cm-1": 198, "symmetry": "Eu (⊥ c)", "relative_intensity": 0, "raman_active": false, "kinetic_energy": "F 58%, O 34%"}, {"frequency_cm-1": 203, "symmetry": "Ag", "relative_intensity": null, "raman_active": true, "kinetic_energy": "O 93%"}, {"frequency_cm-1": 208, "symmetry": "Bu", "relative_intensity": null, "raman_active": false, "kinetic_energy": "O 75%, Si 25%"}, {"frequency_cm-1": 233, "symmetry": "Eg", "relative_intensity": null, "raman_active": true, "kinetic_energy": "O 52%, Sc 40%"}, {"frequency_cm-1": 237, "symmetry": "Eu (⊥ c)", "relative_intensity": 0, "raman_active": false, "kinetic_energy": "O 66%, F 27%"}, {"frequency_cm-1": 257, "symmetry": "Au (∥ c)", "relative_intensity": 0, "raman_active": false, "kinetic_energy": "O 88%"}, {"frequency_cm-1": 268, "symmetry": "Bg", "relative_intensity": null, "raman_active": true, "kinetic_energy": "O 76%, Si 23%"}, {"frequency_cm-1": 286, "symmetry": "Eg", "relative_intensity": null, "raman_active": true, "kinetic_energy": "O 70%, Sc 24%"}, {"frequency_cm-1": 289, "symmetry": "Bg", "relative_intensity": null, "raman_active": true, "kinetic_energy": "O 79%, Si 20%"}, {"frequency_cm-1": 290, "symmetry": "Eu (⊥ c)", "relative_intensity": 11, "raman_active": false, "kinetic_energy": "O 46%, Sc 40%"}, {"frequency_cm-1": 297, "symmetry": "Au (∥ c)", "relative_intensity": 1, "raman_active": false, "kinetic_energy": "O 86%"}, {"frequency_cm-1": 300, "symmetry": "Bu", "relative_intensity": null, "raman_active": false, "kinetic_energy": "O 82%, Si 18%"}, {"frequency_cm-1": 320, "symmetry": "Eg", "relative_intensity": null, "raman_active": true, "kinetic_energy": "O 84%"}, {"frequency_cm-1": 320, "symmetry": "Eu (⊥ c)", "relative_intensity": 12, "raman_active": false, "kinetic_energy": "O 79%"}, {"frequency_cm-1": 333, "symmetry": "Ag", "relative_intensity": null, "raman_active": true, "kinetic_energy": "O 58%, Sc 35%"}, {"frequency_cm-1": 339, "symmetry": "Au (∥ c)", "relative_intensity": 9, "raman_active": false, "kinetic_energy": "Si 39%, O 31%, F 24%"}, {"frequency_cm-1": 350, "symmetry": "Ag", "relative_intensity": null, "raman_active": true, "kinetic_energy": "O 71%, Sc 18%"}, {"frequency_cm-1": 352, "symmetry": "Bg", "relative_intensity": null, "raman_active": true, "kinetic_energy": "O 91%"}, {"frequency_cm-1": 360, "symmetry": "Eu (⊥ c)", "relative_intensity": 9, "raman_active": false, "kinetic_energy": "O 84%"}, {"frequency_cm-1": 376, "symmetry": "Au (∥ c)", "relative_intensity": 0, "raman_active": false, "kinetic_energy": "F 65%, Si 17%"}, {"frequency_cm-1": 377, "symmetry": "Bg", "relative_intensity": null, "raman_active": true, "kinetic_energy": "O 98%"}, {"frequency_cm-1": 403, "symmetry": "Bu", "relative_intensity": null, "raman_active": false, "kinetic_energy": "O 68%, Si 32%"}, {"frequency_cm-1": 409, "symmetry": "Eu (⊥ c)", "relative_intensity": 0, "raman_active": false, "kinetic_energy": "O 94%"}, {"frequency_cm-1": 411, "symmetry": "Ag", "relative_intensity": null, "raman_active": true, "kinetic_energy": "O 50%, Sc 38%"}, {"frequency_cm-1": 415, "symmetry": "Bu", "relative_intensity": null, "raman_active": false, "kinetic_energy": "O 58%, Si 42%"}, {"frequency_cm-1": 430, "symmetry": "Eg", "relative_intensity": null, "raman_active": true, "kinetic_energy": "O 67%, Si 31%"}, {"frequency_cm-1": 438, "symmetry": "Bg", "relative_intensity": null, "raman_active": true, "kinetic_energy": "O 70%, Si 30%"}, {"frequency_cm-1": 461, "symmetry": "Ag", "relative_intensity": null, "raman_active": true, "kinetic_energy": "O 75%, Si 23%"}, {"frequency_cm-1": 472, "symmetry": "Ag", "relative_intensity": null, "raman_active": true, "kinetic_energy": "O 79%, Si 20%"}, {"frequency_cm-1": 481, "symmetry": "Au (∥ c)", "relative_intensity": 17, "raman_active": false, "kinetic_energy": "O 55%, Si 31%"}, {"frequency_cm-1": 490, "symmetry": "Eg", "relative_intensity": null, "raman_active": true, "kinetic_energy": "O 49%, Si 34%, Sc 17%"}, {"frequency_cm-1": 493, "symmetry": "Eu (⊥ c)", "relative_intensity": 5, "raman_active": false, "kinetic_energy": "O 56%, Si 32%"}, {"frequency_cm-1": 498, "symmetry": "Bu", "relative_intensity": null, "raman_active": false, "kinetic_energy": "O 87%"}, {"frequency_cm-1": 513, "symmetry": "Au (∥ c)", "relative_intensity": 0, "raman_active": false, "kinetic_energy": "F 78%"}, {"frequency_cm-1": 561, "symmetry": "Bu", "relative_intensity": null, "raman_active": false, "kinetic_energy": "Si 68%, O 32%"}, {"frequency_cm-1": 561, "symmetry": "Ag", "relative_intensity": null, "raman_active": true, "kinetic_energy": "O 58%, Si 41%"}, {"frequency_cm-1": 607, "symmetry": "Eu (⊥ c)", "relative_intensity": 18, "raman_active": false, "kinetic_energy": "Si 56%, O 41%"}, {"frequency_cm-1": 657, "symmetry": "Eg", "relative_intensity": null, "raman_active": true, "kinetic_energy": "Si 70%, O 30%"}, {"frequency_cm-1": 690, "symmetry": "Bg", "relative_intensity": null, "raman_active": true, "kinetic_energy": "Si 61%, O 39%"}, {"frequency_cm-1": 738, "symmetry": "Ag", "relative_intensity": null, "raman_active": true, "kinetic_energy": "Si 91%", "motion": "stretches Si–O"}, {"frequency_cm-1": 747, "symmetry": "Au (∥ c)", "relative_intensity": 2, "raman_active": false, "kinetic_energy": "Si 83%, O 17%", "motion": "stretches Si–O"}, {"frequency_cm-1": 757, "symmetry": "Eu (⊥ c)", "relative_intensity": 3, "raman_active": false, "kinetic_energy": "Si 85%, O 15%", "motion": "stretches Si–O"}, {"frequency_cm-1": 791, "symmetry": "Bg", "relative_intensity": null, "raman_active": true, "kinetic_energy": "Si 78%, O 22%", "motion": "stretches Si–O"}, {"frequency_cm-1": 1011, "symmetry": "Eg", "relative_intensity": null, "raman_active": true, "kinetic_energy": "O 75%, Si 25%", "motion": "stretches Si–O"}, {"frequency_cm-1": 1014, "symmetry": "Bu", "relative_intensity": null, "raman_active": false, "kinetic_energy": "O 79%, Si 21%", "motion": "stretches Si–O"}, {"frequency_cm-1": 1015, "symmetry": "Au (∥ c)", "relative_intensity": 36, "raman_active": false, "kinetic_energy": "O 79%, Si 21%", "motion": "stretches Si–O"}, {"frequency_cm-1": 1017, "symmetry": "Ag", "relative_intensity": null, "raman_active": true, "kinetic_energy": "O 79%, Si 21%", "motion": "stretches Si–O"}, {"frequency_cm-1": 1027, "symmetry": "Bg", "relative_intensity": null, "raman_active": true, "kinetic_energy": "O 60%, Si 40%", "motion": "stretches Si–O"}, {"frequency_cm-1": 1028, "symmetry": "Eg", "relative_intensity": null, "raman_active": true, "kinetic_energy": "O 68%, Si 32%", "motion": "stretches Si–O"}, {"frequency_cm-1": 1034, "symmetry": "Eu (⊥ c)", "relative_intensity": 100, "raman_active": false, "kinetic_energy": "O 61%, Si 39%", "motion": "stretches Si–O"}, {"frequency_cm-1": 1040, "symmetry": "Bu", "relative_intensity": null, "raman_active": false, "kinetic_energy": "O 62%, Si 38%", "motion": "stretches Si–O"}, {"frequency_cm-1": 1050, "symmetry": "Au (∥ c)", "relative_intensity": 0, "raman_active": false, "kinetic_energy": "O 91%", "motion": "stretches Si–O"}, {"frequency_cm-1": 1102, "symmetry": "Bg", "relative_intensity": null, "raman_active": true, "kinetic_energy": "O 85%, Si 15%", "motion": "stretches Si–O"}, {"frequency_cm-1": 1103, "symmetry": "Eu (⊥ c)", "relative_intensity": 14, "raman_active": false, "kinetic_energy": "O 80%, Si 20%", "motion": "stretches Si–O"}, {"frequency_cm-1": 1123, "symmetry": "Bu", "relative_intensity": null, "raman_active": false, "kinetic_energy": "O 81%, Si 19%", "motion": "stretches Si–O"}, {"frequency_cm-1": 1125, "symmetry": "Eg", "relative_intensity": null, "raman_active": true, "kinetic_energy": "O 83%, Si 17%", "motion": "stretches Si–O"}, {"frequency_cm-1": 1142, "symmetry": "Ag", "relative_intensity": null, "raman_active": true, "kinetic_energy": "O 64%, Si 36%", "motion": "stretches Si–O"}, {"frequency_cm-1": 1142, "symmetry": "Au (∥ c)", "relative_intensity": 10, "raman_active": false, "kinetic_energy": "O 72%, Si 28%", "motion": "stretches Si–O"}]}, "structure": {"cell": {"a": 11.3, "c": 8.328}, "sites": [["Rb", "8h", 0.1866, 0.191, 0], ["Sc", "4e", 0, 0, 0.2572], ["Si", "16i", 0.009, 0.6863, 0.3097], ["O", "8h", 0.1794, 0.4582, 0], ["O", "16i", 0.0006, 0.8164, 0.2415], ["O", "16i", 0.1156, 0.3849, 0.284], ["F", "2a", 0, 0, 0], ["F", "2b", 0, 0, 0.5]], "relaxed_in": "r²SCAN", "starting_structure": "a measured one from the Crystallography Open Database"}, "ground_state": {"method": "r²SCAN", "program": "dft", "energy_above_hull_meV_per_atom": 0, "magnetic_order": "none"}, "notes_on_the_results": {"notes": ["The Born charges, as means over directions and each element's atoms, are 1.22 for Rb, 3.94 for Sc, 3.35 for Si, −1.84 for O and −1.33 for F. A line's dipole needn't follow from the mean Born charges, since their principal values run from −3.06 to −1.14 for O and from −2.51 to −0.70 for F."]}, "run_times": {"this_property": ["r²SCAN DFPT Γ-point phonons, permittivity and Born charges with their ground state (36 atoms, 3×3×3 k-mesh, further k-points of its own for the field's response): 78 s on 16 vCPUs (AMD EPYC)."]}}